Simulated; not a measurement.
{"formula": "Y3Ir2Pd", "space_group": "P4/mmm", "property": "Bader charges", "method": {"name": "r²SCAN, with Bader's analysis of the density", "program": "our DFT code", "known_error": "In our tests on over 100 crystals, our DFT code's and VASP's mean charges of an element differed by 0.01 e in the median, and by about 0.3 e at most, in perchlorates, where our DFT code's match a calculation with all the electrons."}, "notes": ["A Bader charge is not an oxidation state: in a salt it's usually smaller, and in an alloy it also counts how the atoms share the space.", "Our own script averages the atoms' charges, and gives any maximum of the density on a bond between two like atoms of a non-metal or metalloid to those atoms.", "Electrons between the atoms, as in an electride, count as an atom's unless the density has a maximum there.", "The values leave out spin–orbit coupling."], "caution": "The crystal's structure or ground state is in some doubt; see the notes after the results.", "structure": {"cell": {"a": 3.403, "c": 10.59}, "sites": [["Y", "1a", 0, 0, 0], ["Y", "2g", 0, 0, 0.3257], ["Ir", "2h", 0.5, 0.5, 0.1665], ["Pd", "1d", 0.5, 0.5, 0.5]], "relaxed_in": "r²SCAN", "starting_structure": "a calculated one from the Alexandria database"}, "values": {"mean_charges_e": {"Y": 1.68, "Ir": -1.81, "Pd": -1.42}, "mean_basin_volumes_Å3": {"Y": 14.3, "Ir": 27.0, "Pd": 25.9}}, "ground_state": {"method": "r²SCAN", "program": "our DFT code", "energy_above_hull_meV_per_atom": 13, "magnetic_order": "antiferromagnetic", "kind_of_order_is_decided_in_this_method": false}, "notes_on_the_results": {"notes": ["The remaining notes are on the crystal's structure and ground state.", "Another structure of this formula, one from Alexandria in space group Cmmm, lies 5 meV per atom below the crystal.", "The magnetic order is undecided, since the lowest states are too close to rank with confidence. DFT often gives a metal weak moments that the real one lacks, so this one's may not be real."]}, "run_times": {"this_property": ["Our DFT code, r²SCAN single point with Bader charges (12 atoms, 400 k-points, spin-polarised): 29 s on 16 vCPUs (Intel Xeon)."]}}